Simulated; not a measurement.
{"formula": "La2Zr2O7", "space_group": "C2/m", "property": "band gap under pressure", "method": {"name": "r²SCAN, from cells of slightly less and more volume with the shape and atoms relaxed, at 0 K", "program": "dft", "known_error": "In our tests of r²SCAN on nine mostly stiff crystals without moments, the gap's dE/d ln V was on average 1.0 eV from the measured one and its dE/dP 7 meV per GPa, though a soft crystal's error per GPa can be many times that."}, "notes": ["The remaining notes are on the crystal's structure and ground state.", "The gap in r²SCAN is typically 20 to 30% too narrow, by our tests."], "caution": "Some of these results are doubtful; see the notes after them.", "values": {"gap_slope_with_pressure_meV_per_GPa": null, "gap_slope_with_log_volume_eV": null, "least_direct_gap_slope_with_log_volume_eV": null, "hydrostatic_bulk_modulus_GPa": 86.3}, "measured": ["Measured on La2Zr2O7 (pyrochlore, Fd-3m): bulk modulus 171 GPa (298 K, value for fully dense material, ultrasonic pulse-echo).", "Measured on La2Zr2O7 (Fd-3m): bulk modulus 168 GPa (powder, synchrotron XRD in a diamond anvil cell)."], "structure": {"cell": {"a": 7.189, "b": 10.04, "c": 5.651, "beta": 100.51}, "sites": [["La", "4g", 0, 0.3072, 0], ["Zr", "4i", 0.2531, 0, 0.4023], ["O", "2c", 0, 0, 0.5], ["O", "4i", 0.4412, 0, 0.7195], ["O", "8j", 0.2327, 0.1642, 0.2057]], "relaxed_in": "r²SCAN", "starting_structure": "a calculated one from the Alexandria database"}, "ground_state": {"method": "r²SCAN", "program": "dft", "energy_above_hull_meV_per_atom": 156, "band_gap_eV": 4.6, "magnetic_order": "none"}, "notes_on_the_results": {"notes": ["With 2% less and more volume (steps of 0.02 in ln V), and the shape and atoms relaxed, the pressure changes by +1.56 and −1.89 GPa, which is a bulk modulus of 86.3 GPa. Each 1% of volume changes a by −0.16%, b by 0.89% and c by 0.38%, and the angles too.", "The r²SCAN gap changes by −23 meV when squeezed and by −3 meV when stretched. Those make no single slope. The squeezed side alone gives a dE/d ln V of 1.16 eV and the stretched side −0.13, and neither counts as a result.", "The least direct gap changes by −33 meV when squeezed and by +1 meV when stretched. Those make no single slope. The squeezed side alone gives a dE/d ln V of 1.64 eV and the stretched side 0.07, and neither counts as a result.", "The remaining notes are on the crystal's structure and ground state.", "The crystal lies 156 meV per atom above another structure of this formula, a measured one (COD 2002248) in space group Fd-3m."]}, "run_times": {"this_property": ["r²SCAN relaxation in a fixed cell, 9 runs (11 atoms, 216 k-points): from 9 s (1 step) to 19 s (5 steps) on 16 vCPUs (AMD EPYC), summing to 2.1 min.", "r²SCAN single point with band energies, 3 runs (11 atoms, 48 k-points): from 11 s (bands at 52 k-points) to 14 s (bands at 46 k-points) on 4 vCPUs (AMD EPYC), summing to 36 s.", "Together these used 36 vCPU-minutes."]}}